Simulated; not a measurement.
{"series": "Binding of HO₂⁻, to give M(III) with 3 × peroxide, at a net charge of 0", "what_changes": "the element M", "about": "These values are gathered from the members' own records, and the series may have further members that aren't given here. A pair of members is compared in the methods that have both. The methods disagree on it if two put it in opposite orders, each by more than any stated margin, and it's otherwise too close to tell if one is within that margin. Signs are counted likewise. A percentage is null where the mean size is within the margin. Agreement between methods doesn't show that they're right.", "quantities": [{"quantity": "log₁₀ K of binding, with 12 outer waters", "methods_and_checks": ["Single points in def2-TZVPD and SMD water, with any CCSD(T) in a local approximation (DLPNO) and near its basis limit, on B3LYP-D4's structures and vibrations of the lowest forms that a learned potential proposed, at 25 °C. Any CCSD(T) has ωB97M-V's outer waters. All methods share their arrangements, which scatter by about 6 kJ/mol a solute, so small differences between members may be chance. Against 553 binding constants that were measured, or follow from measured constants, ωB97M-V's values with 12 outer waters were 2.5 powers of ten off on average (50% of their mean size), with a mean error of +1.8. The other methods' average misses were: PBE0-D3(BJ) 3.3, r²SCAN-D4 2.9, CCSD(T) 2.5 (on 131). Between like-charged cases that differ only in the ion or the ligand, the 2741 changes were off by 67% of their measured mean size, and 92% of the 1754 of a power of ten or more had the right sign. Within one oxidation state, the 2708 changes were off by 67% of their measured mean size, and 92% of the 1736 of a power of ten or more had the right sign. The check of ωB97M-V, whose marks were 2 powers of ten, 50% and 85%, was missed."], "members": [{"member": "Al", "note": "[Al(HO₂)₂(H₂O)₄]⁺ + HO₂⁻ ⇌ [Al(HO₂)₃(H₂O)₃] + H₂O.", "ωB97M-V": 4.9, "PBE0-D3(BJ)": 4.0, "r²SCAN-D4": 3.1, "CCSD(T)": 5.6}, {"member": "Sc", "note": "[Sc(HO₂)₂(H₂O)₄]⁺ + HO₂⁻ ⇌ [Sc(HO₂)₃(H₂O)₃] + H₂O.", "ωB97M-V": 3.2, "PBE0-D3(BJ)": 2.9, "r²SCAN-D4": 2.4, "CCSD(T)": 3.8}, {"member": "Cr", "note": "[Cr(HO₂)₂(H₂O)₄]⁺ + HO₂⁻ ⇌ [Cr(HO₂)₃(H₂O)₃] + H₂O.", "ωB97M-V": 3.9, "PBE0-D3(BJ)": 3.8, "r²SCAN-D4": 3.9}, {"member": "Mn", "note": "[Mn(HO₂)₂(H₂O)₄]⁺ + HO₂⁻ ⇌ [Mn(HO₂)₂(H₂O₂)(OH)(H₂O)₂] + H₂O.", "ωB97M-V": 5.3, "PBE0-D3(BJ)": 5.3, "r²SCAN-D4": 4.8}, {"member": "Co", "note": "[Co(H₂O₂)(O₂)(H₂O)₄]⁺ + HO₂⁻ ⇌ [Co(HO₂)(H₂O₂)(O₂)(H₂O)₃] + H₂O. For a cluster of [Co(H₂O₂)(O₂)(H₂O)₄]⁺: Its O₂ has a spin population of 1.1 in ωB97M-V, and so is largely a radical. The centre's oxidation state is only formal. For a cluster of [Co(HO₂)(H₂O₂)(O₂)(H₂O)₃]: Its O₂ has a spin population of 1.0 in ωB97M-V, and so is largely a radical. The centre's oxidation state is only formal. Its record lists a doubt.", "ωB97M-V": 1.9, "PBE0-D3(BJ)": 1.3, "r²SCAN-D4": 1.5}, {"member": "Ga", "note": "[Ga(HO₂)₂(H₂O)₄]⁺ + HO₂⁻ ⇌ [Ga(HO₂)₃(H₂O)₂] + 2 H₂O.", "ωB97M-V": 1.3, "PBE0-D3(BJ)": 2.2, "r²SCAN-D4": 0.8, "CCSD(T)": 4.3}, {"member": "Y", "note": "[Y(HO₂)₂(H₂O)₅]⁺ + HO₂⁻ ⇌ [Y(HO₂)₃(H₂O)₃] + 2 H₂O.", "ωB97M-V": 5.5, "PBE0-D3(BJ)": 5.9, "r²SCAN-D4": 5.3, "CCSD(T)": 6.8}, {"member": "Ru", "note": "[Ru(HO₂)₂(H₂O)₄]⁺ + HO₂⁻ ⇌ [Ru(HO₂)₃(H₂O)₃] + H₂O.", "ωB97M-V": 6.2, "PBE0-D3(BJ)": 6.3, "r²SCAN-D4": 7.3}, {"member": "In", "note": "[In(HO₂)₂(H₂O)₄]⁺ + HO₂⁻ ⇌ [In(HO₂)₃(H₂O)₃] + H₂O. Its record lists a doubt.", "ωB97M-V": 2.8, "PBE0-D3(BJ)": 4.2, "r²SCAN-D4": 3.0}, {"member": "La", "note": "[La(HO₂)₂(H₂O)₅]⁺ + HO₂⁻ ⇌ [La(HO₂)₃(H₂O)₃] + 2 H₂O.", "ωB97M-V": 1.7, "PBE0-D3(BJ)": 2.8, "r²SCAN-D4": 1.7}, {"member": "Ce", "note": "[Ce(HO₂)₂(H₂O)₅]⁺ + HO₂⁻ ⇌ [Ce(HO₂)₃(H₂O)₃] + 2 H₂O.", "ωB97M-V": 3.9, "PBE0-D3(BJ)": 5.4, "r²SCAN-D4": 5.0}, {"member": "Bi", "note": "[Bi(HO₂)₂(H₂O)₄]⁺ + HO₂⁻ ⇌ [Bi(HO₂)₂(H₂O₂)(OH)(H₂O)] + 2 H₂O.", "ωB97M-V": 7.7, "PBE0-D3(BJ)": 7.2, "r²SCAN-D4": 5.9}], "agreement": {"margin": 0.5, "all methods": {"on_each_member's_sign": {"agree": 12, "disagree": 0}, "on_each_pair's_order": {"agree": 49, "disagree": 4, "too_close_to_tell": 13}}, "PBE0-D3(BJ) against ωB97M-V": {"on_each_member's_sign": {"agree": 12, "disagree": 0}, "on_each_pair's_order": {"agree": 51, "disagree": 2, "too_close_to_tell": 13}, "mean_difference": 0.25, "mean_absolute_difference_as_percent_of_the_mean_size": 16.1, "mean_absolute_difference_in_changes_between_members_as_percent_of_their_mean_size": 41.1}, "r²SCAN-D4 against ωB97M-V": {"on_each_member's_sign": {"agree": 12, "disagree": 0}, "on_each_pair's_order": {"agree": 54, "disagree": 3, "too_close_to_tell": 9}, "mean_difference": -0.3, "mean_absolute_difference_as_percent_of_the_mean_size": 17.4, "mean_absolute_difference_in_changes_between_members_as_percent_of_their_mean_size": 45.0}, "CCSD(T) against ωB97M-V": {"on_each_member's_sign": {"agree": 4, "disagree": 0}, "on_each_pair's_order": {"agree": 5, "disagree": 0, "too_close_to_tell": 1}, "mean_difference": 1.4, "mean_absolute_difference_as_percent_of_the_mean_size": 37.6, "mean_absolute_difference_in_changes_between_members_as_percent_of_their_mean_size": 54.5}}}, {"quantity": "log₁₀ K of binding, with no outer waters", "methods_and_checks": ["Single points in def2-TZVPD and SMD water, with any CCSD(T) in a local approximation (DLPNO) and near its basis limit, on B3LYP-D4's structures and vibrations of the lowest forms that a learned potential proposed, at 25 °C. Each species' form was chosen by ωB97M-V, allowing for outer waters, and so needn't be its lowest without them, or in another method. Against 553 binding constants that were measured, or follow from measured constants, ωB97M-V's values with no outer waters were 9.3 powers of ten off on average (185% of their mean size), with a mean error of +9.3. The other methods' average misses were: PBE0-D3(BJ) 10.0, r²SCAN-D4 10.1, LC-ωPBE-D3(BJ) 10.4, CCSD(T) 9.1 (on 188). Between like-charged cases that differ only in the ion or the ligand, the 2741 changes were off by 121% of their measured mean size, and 93% of the 1754 of a power of ten or more had the right sign. Within one oxidation state, the 2708 changes were off by 120% of their measured mean size, and 93% of the 1736 of a power of ten or more had the right sign. The check of ωB97M-V, whose marks were 2 powers of ten, 50% and 85%, was missed."], "members": [{"member": "Al", "note": "[Al(HO₂)₂(H₂O)₄]⁺ + HO₂⁻ ⇌ [Al(HO₂)₃(H₂O)₃] + H₂O.", "ωB97M-V": 13.1, "PBE0-D3(BJ)": 13.1, "r²SCAN-D4": 14.2, "LC-ωPBE-D3(BJ)": 12.7, "CCSD(T)": 13.8}, {"member": "Sc", "note": "[Sc(HO₂)₂(H₂O)₄]⁺ + HO₂⁻ ⇌ [Sc(HO₂)₃(H₂O)₃] + H₂O.", "ωB97M-V": 10.5, "PBE0-D3(BJ)": 10.6, "r²SCAN-D4": 11.7, "LC-ωPBE-D3(BJ)": 10.0, "CCSD(T)": 11.1}, {"member": "Cr", "note": "[Cr(HO₂)₂(H₂O)₄]⁺ + HO₂⁻ ⇌ [Cr(HO₂)₃(H₂O)₃] + H₂O.", "ωB97M-V": 14.5, "PBE0-D3(BJ)": 15.1, "r²SCAN-D4": 16.7, "LC-ωPBE-D3(BJ)": 14.2}, {"member": "Mn", "note": "[Mn(HO₂)₂(H₂O)₄]⁺ + HO₂⁻ ⇌ [Mn(HO₂)₂(H₂O₂)(OH)(H₂O)₂] + H₂O.", "ωB97M-V": 13.5, "PBE0-D3(BJ)": 13.8, "r²SCAN-D4": 14.2, "LC-ωPBE-D3(BJ)": 13.8}, {"member": "Co", "note": "[Co(H₂O₂)(O₂)(H₂O)₄]⁺ + HO₂⁻ ⇌ [Co(HO₂)(H₂O₂)(O₂)(H₂O)₃] + H₂O. For [Co(H₂O₂)(O₂)(H₂O)₄]⁺: Its O₂ has a spin population of 1.1 in ωB97M-V, and so is largely a radical. The centre's oxidation state is only formal. For [Co(HO₂)(H₂O₂)(O₂)(H₂O)₃]: Its O₂ has a spin population of 1.1 in ωB97M-V, and so is largely a radical. The centre's oxidation state is only formal. Its record lists a doubt.", "ωB97M-V": 10.5, "PBE0-D3(BJ)": 11.1, "r²SCAN-D4": 13.2, "LC-ωPBE-D3(BJ)": 10.5}, {"member": "Ga", "note": "[Ga(HO₂)₂(H₂O)₄]⁺ + HO₂⁻ ⇌ [Ga(HO₂)₃(H₂O)₂] + 2 H₂O.", "ωB97M-V": 15.8, "PBE0-D3(BJ)": 17.0, "r²SCAN-D4": 16.4, "LC-ωPBE-D3(BJ)": 16.7, "CCSD(T)": 18.8}, {"member": "Y", "note": "[Y(HO₂)₂(H₂O)₅]⁺ + HO₂⁻ ⇌ [Y(HO₂)₃(H₂O)₃] + 2 H₂O.", "ωB97M-V": 12.3, "PBE0-D3(BJ)": 12.8, "r²SCAN-D4": 13.1, "LC-ωPBE-D3(BJ)": 12.7, "CCSD(T)": 13.6}, {"member": "Ru", "note": "[Ru(HO₂)₂(H₂O)₄]⁺ + HO₂⁻ ⇌ [Ru(HO₂)₃(H₂O)₃] + H₂O.", "ωB97M-V": 15.1, "PBE0-D3(BJ)": 16.0, "r²SCAN-D4": 18.3, "LC-ωPBE-D3(BJ)": 14.7}, {"member": "In", "note": "[In(HO₂)₂(H₂O)₅]⁺ + HO₂⁻ ⇌ [In(HO₂)₃(H₂O)₃] + 2 H₂O. Its record lists a doubt.", "ωB97M-V": 15.2, "PBE0-D3(BJ)": 16.8, "r²SCAN-D4": 15.9, "LC-ωPBE-D3(BJ)": 16.5, "CCSD(T)": 16.9}, {"member": "La", "note": "[La(HO₂)₂(H₂O)₅]⁺ + HO₂⁻ ⇌ [La(HO₂)₃(H₂O)₃] + 2 H₂O.", "ωB97M-V": 8.6, "PBE0-D3(BJ)": 8.8, "r²SCAN-D4": 9.2, "LC-ωPBE-D3(BJ)": 8.6}, {"member": "Ce", "note": "[Ce(HO₂)₂(H₂O)₅]⁺ + HO₂⁻ ⇌ [Ce(HO₂)₃(H₂O)₃] + 2 H₂O.", "ωB97M-V": 9.9, "PBE0-D3(BJ)": 10.3, "r²SCAN-D4": 11.7, "LC-ωPBE-D3(BJ)": 10.0}, {"member": "Bi", "note": "[Bi(HO₂)₂(H₂O)₄]⁺ + HO₂⁻ ⇌ [Bi(HO₂)₂(H₂O₂)(OH)] + 3 H₂O.", "ωB97M-V": 17.7, "PBE0-D3(BJ)": 18.7, "r²SCAN-D4": 17.6, "LC-ωPBE-D3(BJ)": 19.3, "CCSD(T)": 20.3}], "agreement": {"margin": 0.5, "all methods": {"on_each_member's_sign": {"agree": 12, "disagree": 0}, "on_each_pair's_order": {"agree": 52, "disagree": 4, "too_close_to_tell": 10}}, "PBE0-D3(BJ) against ωB97M-V": {"on_each_member's_sign": {"agree": 12, "disagree": 0}, "on_each_pair's_order": {"agree": 60, "disagree": 0, "too_close_to_tell": 6}, "mean_difference": 0.617, "mean_absolute_difference_as_percent_of_the_mean_size": 4.7, "mean_absolute_difference_in_changes_between_members_as_percent_of_their_mean_size": 17.0}, "r²SCAN-D4 against ωB97M-V": {"on_each_member's_sign": {"agree": 12, "disagree": 0}, "on_each_pair's_order": {"agree": 56, "disagree": 3, "too_close_to_tell": 7}, "mean_difference": 1.29, "mean_absolute_difference_as_percent_of_the_mean_size": 10.0, "mean_absolute_difference_in_changes_between_members_as_percent_of_their_mean_size": 34.1}, "LC-ωPBE-D3(BJ) against ωB97M-V": {"on_each_member's_sign": {"agree": 12, "disagree": 0}, "on_each_pair's_order": {"agree": 57, "disagree": 0, "too_close_to_tell": 9}, "mean_difference": 0.25, "mean_absolute_difference_as_percent_of_the_mean_size": 4.0, "mean_absolute_difference_in_changes_between_members_as_percent_of_their_mean_size": 24.1}, "CCSD(T) against ωB97M-V": {"on_each_member's_sign": {"agree": 6, "disagree": 0}, "on_each_pair's_order": {"agree": 14, "disagree": 0, "too_close_to_tell": 1}, "mean_difference": 1.65, "mean_absolute_difference_as_percent_of_the_mean_size": 11.7, "mean_absolute_difference_in_changes_between_members_as_percent_of_their_mean_size": 37.2}}}, {"quantity": "the product's shortest bond from the centre to that ligand, in Å", "methods_and_checks": ["B3LYP-D4 in C-PCM water, with no outer waters. Each species' form was chosen by ωB97M-V, allowing for outer waters, and so needn't be its lowest without them, or in another method."], "members": [{"member": "Al", "note": "In [Al(HO₂)₃(H₂O)₃].", "B3LYP-D4": 1.854}, {"member": "Sc", "note": "In [Sc(HO₂)₃(H₂O)₃].", "B3LYP-D4": 2.049}, {"member": "Cr", "note": "In [Cr(HO₂)₃(H₂O)₃].", "B3LYP-D4": 1.927}, {"member": "Mn", "note": "In [Mn(HO₂)₂(H₂O₂)(OH)(H₂O)₂].", "B3LYP-D4": 1.895}, {"member": "Co", "note": "In [Co(HO₂)(H₂O₂)(O₂)(H₂O)₃]. For [Co(HO₂)(H₂O₂)(O₂)(H₂O)₃]: Its O₂ has a spin population of 1.1 in ωB97M-V, and so is largely a radical. The centre's oxidation state is only formal.", "B3LYP-D4": 1.982}, {"member": "Ga", "note": "In [Ga(HO₂)₃(H₂O)₂].", "B3LYP-D4": 1.897}, {"member": "Y", "note": "In [Y(HO₂)₃(H₂O)₃].", "B3LYP-D4": 2.254}, {"member": "Ru", "note": "In [Ru(HO₂)₃(H₂O)₃].", "B3LYP-D4": 1.929}, {"member": "In", "note": "In [In(HO₂)₃(H₂O)₃].", "B3LYP-D4": 2.139}, {"member": "La", "note": "In [La(HO₂)₃(H₂O)₃].", "B3LYP-D4": 2.451}, {"member": "Ce", "note": "In [Ce(HO₂)₃(H₂O)₃].", "B3LYP-D4": 2.368}, {"member": "Bi", "note": "In [Bi(HO₂)₂(H₂O₂)(OH)].", "B3LYP-D4": 2.19}]}]}